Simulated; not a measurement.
{"film": "RuAl", "face": "RuAl(100)", "precursor": "Ru3(CO)12", "co_reactants": ["Al(C2H5)3"], "about": "A calculated cycle of thermal atomic layer deposition (ALD), in growth on one face of the film itself, so it says nothing of nucleation on another material. Its values are calculated, and use a measurement only where they say so. The precursor and the process may never have been tried, and volatility wasn't calculated. * marks an adsorbed species, (g) a gas and (s) a solid. Formulas show which atoms are joined, and no multiple bonds.", "caveat": "In rev-vdW-DF2's tests of this slab with Cl, CO and an adatom, a finer k-mesh than the energies' moved an energy of adsorption by up to 0.02 eV (0.9%), a wider cell (where the site was the same) by 0.02 eV (0.9%), and more held layers by 0.02 eV (1.2%), where the percentages are of those energies' mean size.", "series": ["Thermal ALD on RuAl(100) with Al(C2H5)3, in which the metal's precursor changes", "Thermal ALD on RuAl(100) from Ru3(CO)12, in which the co-reactant changes", "Thermal ALD from Ru3(CO)12 and Al(C2H5)3, in which the film or its face changes"], "conditions": "Ru3(CO)12 at 10 Pa for 2 s, then Al(C2H5)3 at 100 Pa for 10 s, each followed by 5 s in vacuum. Single Ru(CO)4 units are in equilibrium with larger molecules, which are taken to land as such units with no barrier. Single Al(C2H5)3 units are in equilibrium with larger molecules, which are taken to land as such units with no barrier.", "method": {"slab": "The slab was cut from the crystal at rev-vdW-DF2's lattice (a = 2.993 Å), and is 8.8 Å thick, with its lowest 57% of atoms held and Al outermost. In rev-vdW-DF2 it had the lowest surface energy of 8 endings of 5 low-index faces that aren't polar, each in its smallest cell, at chemical potentials midway between those of the film's equilibria with its two neighbouring solids.", "dft": "Plane-wave PAW DFT in our DFT code. Each adsorbed fragment and each step was calculated alone on a slab about 11 to 14 Å wide. Learned potentials proposed poses and paths, and rev-vdW-DF2 gave the structures and the adsorbates' harmonic vibrations. r²SCAN+rVV10, optB88-vdW and RPBE are single points on those. optB88-vdW is close kin to rev-vdW-DF2, so their agreement shows little. RPBE has no dispersion, and can leave a molecule unbound on those structures, which acts as a false barrier to its landing, so its kinetics means little for bulky precursors.", "network": "The steps were listed by rule: the loss of each ligand, the scissions of small fragments, chosen transfers of H and of ligands, and the ways to volatile products. A step outside that list may be faster. A metal complex or silane that any of our cycles doses is taken only in the pose in which it lands, even where a step makes it on the face. Some have a form that is lower by 0.2 to about 2 eV, so such a step can be far too slow. No step here joins C* to C2*, which can matter. The co-reactant by itself runs on all this cycle's steps, which depend on the precursor's ligands, so its own deposit, and whether growth counts as self-limited, can differ greatly between cycles on one face.", "rates": "Harmonic transition-state theory, on the adsorbates' own modes less a saddle's lowest, with those under 50 cm⁻¹ raised to that, and ideal gases with their full entropy. There's no tunnelling, and equivalent paths count once. Diffusion and a molecule's landing in its adsorbed state are assumed to have no barrier. An atom joins or leaves a solid, with no barrier, as a bare adatom. On a flat face a lone one usually lies well above the solid, so the last ligand may leave more easily at a real step or island. A metal atom can also do so with one of the face's O, as at a kink, and in a further run with one halogen. Either can give etching, which may or may not be real. Where DFT's layers of a compound film's own elements, or of Al or Zn, gather into islands, atoms also pass straight between those and the solids, which can speed etching as well as growth, though a step's values are a lone adatom's. Other atoms first have to leave theirs.", "simulation": "Our own mean-field rate equations, with 15 sites a nm² and nothing fitted to measurements, ran from the clean face for up to 100 cycles. Residues can go on building up for thousands, so even a growth that isn't marked as still changing may later fall, or stop. By-products never return, one with a metal, Si or B but no C or H leaves no faster than its vapour pressure in that functional allows (where it isn't also a reactant, and the calculated solids and 100 Pa of O2 can make it up; RPBE's is often many powers of ten above the others', and can give false etching), and the face keeps its structure. In a cycle, residues stay on top and block the face, and a solid that their chemical potentials favour is only noted. The precursor was also run by itself, on the steps that all its cycles on this face share, and once more with its metal's carbides, nitrides, oxides and phosphides free to grow and one atomic layer of the film within reach. Any carbon of its own can also become graphite, with no barrier, in a third such run, and in no other. In those three its own O, and its N except on a nitride, are crowded as its other fragments are. No other solid has a surface of its own, so the model can miss the growth of an oxide that ends a real window. The cycles ended sooner only where they repeated exactly, or were very slow to integrate. Any others are marked as still changing if their deposit varied by over 5% plus 0.005 atoms a nm² in the last 30, unless they swing. A swing's mean can depend on the time steps. The metal and each calculated compound of the film's two elements can grow, with no barrier to nucleation or to mixing, though a bare metal atom reaches a compound only through its pure solid, and one atomic layer of the earlier film can react in each cycle, or in the whole of a reactant's run by itself. Many windows rest on that depth. Bare foreign adatoms that are under 1e-20 a site name no solid, unless the face also holds islands of them, or bare carbon chains.", "crowding": "A fragment's binding weakens as in DFT's layers of it, or of one with the same two or more atoms other than H, and steeply beyond the densest, which a small cell can make too sharp for a large ligand. Any other, and NH3, is raised by the layer's spreading pressure times its van der Waals footprint, and if it's volatile by at most its binding. Any attraction in DFT's layers is left out, unless single atoms gather into islands. A gas with a calculated vapour pressure counts as volatile above 1e-4 Pa, a sharp switch that can itself start or stop the growth. Only this cycle's own layers lend their curves, so another cycle on this face may crowd the same fragment differently. A molecule that may lie on top of the layer takes almost no room, so one that evaporates slowly can pile up past a layer. A metal complex's saddle is raised as its reactants are, and any other by the mean of its two sides. There are no hydrogen bonds between unlike species, so NH3 and H2O are hindered too much. In 5678 of our rev-vdW-DF2 calculations of a fragment or a saddle in a layer of another, made after this rule was chosen, the mean rise was 0.52 eV, and 0.80 eV by this rule, whose mean error was 0.50 eV (77% of the rises' mean size). 40% of those layers were of O, CO, Cl or F, and 75% on pure metals. A full layer can jam, since a step's products need their whole size in it, which can give a false lack of growth. Growth can be very sensitive to those sizes: making one residue 7% smaller cut one cycle's a hundredfold, and giving fragments that differ only in H their own sizes, in place of one, moved some onsets by over 200 K, in several functionals alike. The model also assumes that H crowds only H, that bare metal atoms crowd only each other, that a co-reactant's own O, N, halogen, Si, B, Al or Zn species crowd only each other (but for O beside a halide or oxide precursor), and that all the rest crowd each other. In DFT's layers those groups do crowd each other. The assumption stands in for a real layer's defects and for reactions on top of it, so the groups' amounts can add up to more than a real face holds. One further run has a single group."}, "checks_against_measurements": ["This model missed our pass mark against published processes (70% of each outcome right, and temperatures within 50 K, better than guessing their median and 75% in order). So did an earlier version, whose cases guided its changes. It ran at its own doses, on flat faces, and is fitted to no case, but wasn't built blind to any. Growth counted, self-limited or not, at any temperature that the paper tried, unless one foreign solid stayed favoured. The figures are rev-vdW-DF2's. Its new cases are too few for a pass. Of 6 processes that grew the metal, it grew it in 3, but all of those are just old cases with one more dose. In 6 that grew an oxide or a nitride, it grew no metal, but nothing else either. For 7 precursors, its temperatures of decomposition were a mean 219 K from the published ones (42% of the absolute temperature; +162 K with its sign), or 120 K (23%; +40 K) if their carbon can become graphite, against 85 K for guessing their median. Many of the published ones are only upper bounds, and one is disputed. On the old cases, which are no test of the changes, it grew the metal in 19 of the 24 that did (RPBE in 4, and rev-vdW-DF2 in 2 if every adsorbate crowds every other), and wrongly in 3 of the 11 that didn't. It was off by 78 K (16%; +58 K) in 18 lowest reported temperatures of growth, against 47 K for guessing, and by 267 K (50%; +255 K) in 8 of decomposition, or 126 K (24%; +37 K) with graphite, against 86 K. Temperatures outside 50 to 650 °C count as those ends, and without graphite 9 of the 15 precursors didn't decompose below 650 °C. Most of the processes that grew the metal burn the ligands of Ru, Rh or Ir, and none confirms the model's growth from a chloride, or of a silicide or an aluminide.", "Against the tabulated enthalpies of 26 whole reactions of 12 precursors (halides, carbonyls and RuO₄), for each molecule of precursor, the mean absolute error was 1.57 eV (47% of the mean size) in rev-vdW-DF2, 1.59 (47%) in r²SCAN+rVV10, 1.94 (57%) in optB88-vdW and 1.76 (52%) in RPBE. Every one was too far uphill in every method, so the methods' spread doesn't show this error. VASP repeated three of them in all but RPBE, and was a further 0.05 to 0.36 eV uphill (2% to 13% of the error). In rev-vdW-DF2, 93 differences between them of over 0.3 eV (5.1 on average) were 15% off, and 95% had the right sign. So rev-vdW-DF2 missed our pass mark (0.5 eV and 15%). For 3 that burn two precursors' ligands, the mean absolute error was 5.53 eV (8.9% of the mean size) in rev-vdW-DF2, 4.46 (7.1%) in r²SCAN+rVV10, 5.67 (9.1%) in optB88-vdW and 4.88 (7.8%) in RPBE. So rev-vdW-DF2 missed our pass mark (the same).", "Against 15 barriers of small molecules on Ru, Rh, Ir and NiAl, derived from measurements (three are those of functionals that match molecular beams, one of them RPBE), the mean absolute error was 0.41 eV (46% of the mean size) in rev-vdW-DF2, 0.50 (55%) in r²SCAN+rVV10, 0.35 (39%) in optB88-vdW and 0.16 (18%) in RPBE. On average rev-vdW-DF2 put the 7 from the gas 0.56 eV (77%) too low, the 5 splittings on the surface 0.29 eV (31%) too low and the 3 recombinations 0.28 eV (22%) too high. In rev-vdW-DF2, 29 differences between them of over 0.2 eV (0.87 on average) were 58% off, and 86% had the right sign. So rev-vdW-DF2 missed our pass mark (0.2 eV and 25%, with differences under 50% off and 85% right in sign). RPBE met it. Trends between faces are barely tested. No measured case had a halogen, a precursor or a large ligand, or was on Mo or a silicide.", "Against 9 binding energies of H, O and small molecules on Ru, Rh and Ir, derived from measurements, the mean absolute error was 0.33 eV (29% of the mean size) in rev-vdW-DF2, 0.49 (43%) in r²SCAN+rVV10, 0.33 (29%) in optB88-vdW and 0.29 (25%) in RPBE. In rev-vdW-DF2, all of them were too strong. RPBE's error is mostly that of NH₃ and two alkanes, which it binds too weakly or not at all. In rev-vdW-DF2, 7 differences between them of over 0.2 eV (0.61 on average) were 25% off, and 100% had the right sign. So rev-vdW-DF2 missed our pass mark (0.2 eV and 25%, with differences under 50% off and 85% right in sign). Trends between faces are barely tested. No measured case had a halogen, a precursor or a large ligand, or was on Mo or a compound."], "this_network": {"fragments": 40, "steps": {"with a saddle": 59, "with no saddle on their lowest proposed path": 1}, "layers": 13}, "how_steps_are_given": "Each functional's list is the reaction energy and the barrier (electronic, in eV), and log10 of the rate constant per second at 200, 300 and 400 °C. All are for the bare face, and count from reactants that lie apart, so crowding changes them. A rate is the constant times each reactant's coverage, and a landing's is for one site at its dose's pressure. The bonds and the prefactor are rev-vdW-DF2's, and the prefactor goes with the electronic barrier at 300 °C. The lists of fastest steps rank only scissions, chosen transfers and desorption, and not additions or most other reverse steps, which may be faster.", "cycle": {"simulation": "rev-vdW-DF2's at 400 °C", "outcome": "unlimited growth, off the film's composition, with solid C favoured; the co-reactant by itself, from the clean face, goes on depositing its own metal", "its last cycle's balance for each Ru atom, to two figures, without traces but with side reactions, which an endless supply of gas can make huge": "71000 Al(C2H5)3(g) + 0.99 Ru(CO)4(g) → 0.1 Ru4Al13(s) + 0.57 RuAl6(s) + 71000 Al(s) + 210000 C2H4(g) + 1400 C2H6(g) + 0.19 C2H2(g) + 4 CO(g) + 100000 H2(g)", "route": "One closed route along that cycle's net flows, for one unit of RuAl6. Others run beside it, so its net reaction needn't be the balance.", "net": {"reaction": "6 Al(C2H5)3(g) + Ru(CO)4(g) → RuAl6(s) + 9 C2H4(g) + 9 C2H6(g) + 4 CO(g)", "electronic energy, and free energy at 200, 300 and 400 °C with each gas at 1 bar, in eV": {"rev-vdW-DF2": [0.93, -8.49, -10.32, -12.09], "r²SCAN+rVV10": [1.16, -8.26, -10.09, -11.86], "optB88-vdW": [1.68, -7.73, -9.56, -11.34], "RPBE": [-0.71, -10.12, -11.95, -13.73]}, "agreement": "The functionals agree on the sign at 300 °C, where they differ by up to 2.39 eV, or 23% of its mean size.", "by_other_methods": {"about": "Enthalpy at 298 K, partly from measurement. The gases and the solid's free atoms are in each method, in Gaussians, with rev-vdW-DF2's vibrations. The atoms condense by their elements' measured enthalpies of sublimation (CRC Handbook, 2000), and a compound forms from its elements in rev-vdW-DF2. It has no spin–orbit coupling, whose lowering of a heavy atom would put deposition further downhill. No rate or simulation uses it. Against the tabulated enthalpies of 12 reductions of gaseous halides and oxides by H₂, the mean absolute error was 0.46 eV (20% of the mean size) in ωB97M-V, 0.55 (23%) in ωB97M(2) and 0.35 (15%) in CCSD(T). So ωB97M-V missed our pass mark (0.5 eV and 15%). On the 26 reactions by which the slabs' methods were checked, the mean absolute error was 0.72 eV (21% of the mean size) in ωB97M-V, 0.85 (25%) in ωB97M(2) and 0.32 (9.4%) in CCSD(T). On the 3 that burn ligands, the mean absolute error was 1.68 eV (2.7% of the mean size) in ωB97M-V, 1.68 (2.7%) in ωB97M(2) and 0.32 (2.1%) in CCSD(T) (on the 1 that gave a value). No scored case had Rh or Ir.", "enthalpy_at_25_°C_eV": {"CCSD(T)": -0.89, "ωB97M-V": -0.21, "ωB97M(2)": 0.2}}}, "doses": [{"dose": "Ru3(CO)12", "sum": "Ru(CO)4(g) → Ru(CO)2* + 2 CO(g)", "steps": [{"step": "Ru(CO)4(g) → Ru(CO)4*", "rev-vdW-DF2": [-3.08, 0.0, 0.7, 2.8, 3.7], "r²SCAN+rVV10": [-3.14, 0.0, -1.1, 1.3, 2.9], "optB88-vdW": [-3.11, 0.0, 0.6, 2.7, 3.7], "RPBE": [-1.97, 0.0, 3.7, 3.7, 3.7]}, {"step": "Ru(CO)4* → Ru(CO)3* + CO*", "rev-vdW-DF2": [-0.68, 0.03, 12.2, 12.2, 12.3], "r²SCAN+rVV10": [-0.74, 0.0, 12.5, 12.5, 12.5], "optB88-vdW": [-0.66, 0.03, 12.2, 12.2, 12.3], "RPBE": [-0.82, 0.03, 12.2, 12.2, 12.3], "bonds_at_the_saddle": "Ru–C 2.36 Å", "log10_prefactor": 12.5}, {"step": "Ru(CO)3* → Ru(CO)2* + CO*", "rev-vdW-DF2": [0.96, 1.55, -3.7, -0.9, 1.1], "r²SCAN+rVV10": [1.18, 1.76, -6.0, -2.8, -0.6], "optB88-vdW": [0.87, 1.52, -3.4, -0.7, 1.2], "RPBE": [0.83, 1.77, -6.1, -2.9, -0.6], "bonds_at_the_saddle": "Ru–C 3.48 Å", "log10_prefactor": 12.7}, {"step": "CO* → CO(g)", "times": "2", "rev-vdW-DF2": [0.86, 0.86, 6.8, 8.2, 9.2], "r²SCAN+rVV10": [0.86, 0.86, 6.7, 8.2, 9.1], "optB88-vdW": [0.88, 0.88, 6.6, 8.0, 9.0], "RPBE": [0.59, 0.59, 9.6, 10.5, 11.1], "log10_prefactor": 15.7}]}, {"dose": "Al(C2H5)3", "sum": "6 Al(C2H5)3(g) + Ru(CO)2* → RuAl6(s) + 9 C2H4(g) + 9 C2H6(g) + 2 CO(g)", "steps": [{"step": "Al(C2H5)3(g) → Al(C2H5)3*", "times": "6", "rev-vdW-DF2": [-1.69, 0.0, 4.9, 4.8, 4.8], "r²SCAN+rVV10": [-1.89, 0.0, 4.9, 4.8, 4.8], "optB88-vdW": [-1.69, 0.0, 4.9, 4.8, 4.8], "RPBE": [-0.3, 0.0, 1.1, 0.7, 0.5]}, {"step": "Al(C2H5)3* → Al(C2H5)2* + C2H5*", "times": "6", "rev-vdW-DF2": [0.29, 0.79, 5.4, 6.8, 7.8], "r²SCAN+rVV10": [0.48, 0.95, 3.7, 5.4, 6.6], "optB88-vdW": [0.25, 0.74, 5.9, 7.2, 8.2], "RPBE": [0.01, 0.7, 6.3, 7.6, 8.5], "bonds_at_the_saddle": "Al–C 3.75 Å", "log10_prefactor": 13.7}, {"step": "Al(C2H5)2* → Al(C2H5)* + C2H5*", "times": "6", "rev-vdW-DF2": [0.24, 0.5, 7.5, 8.4, 9.0], "r²SCAN+rVV10": [0.53, 0.82, 4.1, 5.6, 6.6], "optB88-vdW": [0.23, 0.45, 8.0, 8.8, 9.4], "RPBE": [0.19, 0.63, 6.2, 7.3, 8.1], "bonds_at_the_saddle": "Al–C 3.59 Å", "log10_prefactor": 12.8}, {"step": "Ru(CO)2* → Ru(CO)* + CO*", "rev-vdW-DF2": [1.45, 2.0, -8.7, -5.1, -2.5], "r²SCAN+rVV10": [1.65, 2.22, -11.1, -7.0, -4.2], "optB88-vdW": [1.36, 1.98, -8.6, -5.0, -2.4], "RPBE": [1.35, 2.21, -11.0, -7.0, -4.1], "bonds_at_the_saddle": "Ru–C 3.40 Å", "log10_prefactor": 12.5}, {"step": "Al(C2H5)* → Al* + C2H5*", "times": "6", "rev-vdW-DF2": [-0.23, 0.14, 10.9, 11.1, 11.3], "r²SCAN+rVV10": [-0.06, 0.36, 8.5, 9.2, 9.6], "optB88-vdW": [-0.3, 0.06, 11.7, 11.8, 11.9], "RPBE": [-0.33, 0.2, 10.3, 10.6, 10.9], "bonds_at_the_saddle": "Al–C 3.08 Å", "log10_prefactor": 12.3}, {"step": "C2H5* → C2H4* + H*", "times": "9", "rev-vdW-DF2": [0.47, 1.22, 1.1, 3.2, 4.7], "r²SCAN+rVV10": [0.74, 1.33, 0.0, 2.3, 3.9], "optB88-vdW": [0.39, 1.21, 1.3, 3.4, 4.9], "RPBE": [0.5, 1.26, 0.7, 2.9, 4.4], "bonds_at_the_saddle": "C–H 2.02 Å", "log10_prefactor": 14.0}, {"step": "C2H5* + H* → C2H6*", "times": "9", "rev-vdW-DF2": [-0.05, 1.35, -1.5, 1.0, 2.8], "r²SCAN+rVV10": [-0.27, 1.17, 0.5, 2.7, 4.2], "optB88-vdW": [0.04, 1.53, -3.3, -0.5, 1.5], "RPBE": [-0.2, 1.51, -3.1, -0.3, 1.6], "bonds_at_the_saddle": "C–H 1.53 Å", "log10_prefactor": 12.9}, {"step": "C2H4* → C2H4(g)", "times": "9", "rev-vdW-DF2": [0.94, 0.94, 6.8, 8.5, 9.7], "r²SCAN+rVV10": [0.81, 0.81, 8.2, 9.6, 10.6], "optB88-vdW": [1.02, 1.02, 6.0, 7.8, 9.1], "RPBE": [0.5, 0.5, 11.5, 12.4, 12.9], "log10_prefactor": 16.8}, {"step": "C2H6* → C2H6(g)", "times": "9", "rev-vdW-DF2": [0.2, 0.2, 11.9, 12.1, 12.2], "r²SCAN+rVV10": [0.21, 0.21, 11.8, 12.0, 12.1], "optB88-vdW": [0.25, 0.25, 11.4, 11.7, 11.8], "RPBE": [-0.08, 0.0, 13.0, 13.1, 13.1], "log10_prefactor": 13.9}, {"step": "Ru(CO)* → Ru* + CO*", "rev-vdW-DF2": [1.42, 1.91, -8.1, -4.6, -2.2], "r²SCAN+rVV10": [1.49, 1.99, -9.0, -5.4, -2.8], "optB88-vdW": [1.35, 1.91, -8.1, -4.6, -2.2], "RPBE": [1.37, 2.17, -10.9, -7.0, -4.2], "bonds_at_the_saddle": "Ru–C 3.42 Å", "log10_prefactor": 12.2}, {"step": "CO* → CO(g)", "times": "2", "values": "as above"}, {"step": "Ru* → Ru(s)", "reaction_energy_eV": {"rev-vdW-DF2": -1.54, "r²SCAN+rVV10": -1.83, "optB88-vdW": -1.37, "RPBE": -1.11}}, {"step": "4/13 Ru(s) + Al* → 1/13 Ru4Al13(s)", "times": "13/4", "reaction_energy_eV": {"rev-vdW-DF2": -1.43, "r²SCAN+rVV10": -1.78, "optB88-vdW": -1.38, "RPBE": -1.39}}, {"step": "1/11 Ru4Al13(s) + Al* → 4/11 RuAl6(s)", "times": "11/4", "reaction_energy_eV": {"rev-vdW-DF2": -0.8, "r²SCAN+rVV10": -1.06, "optB88-vdW": -0.71, "RPBE": -0.76}}]}]}, "competing_reactions": {"fastest_steps_of_each_reactant_and_ligand": {"Ru(CO)4*": [{"step": "Ru(CO)4* → Ru(CO)3* + CO*", "values": "as above"}, {"step": "Ru(CO)4* → Ru(CO)4(g)", "rev-vdW-DF2": [3.08, 3.08, -14.6, -9.0, -5.1], "r²SCAN+rVV10": [3.14, 3.14, -15.3, -9.6, -5.6], "optB88-vdW": [3.11, 3.11, -14.9, -9.3, -5.3], "RPBE": [1.97, 1.97, -2.8, 0.7, 3.1], "log10_prefactor": 18.0}], "Al(C2H5)3*": [{"step": "Al(C2H5)3* → Al(C2H5)2* + C2H5*", "values": "as above"}, {"step": "Al(C2H5)3* → Al(C2H5)3(g)", "rev-vdW-DF2": [1.69, 1.69, 2.0, 5.0, 7.1], "r²SCAN+rVV10": [1.89, 1.89, -0.1, 3.2, 5.6], "optB88-vdW": [1.69, 1.69, 2.0, 5.0, 7.1], "RPBE": [0.3, 0.3, 13.0, 13.1, 13.1], "log10_prefactor": 19.9}], "CO*": [{"step": "CO* → CO(g)", "values": "as above"}, {"step": "CO* → C* + O*", "rev-vdW-DF2": [-0.47, 0.68, 4.5, 5.7, 6.5], "r²SCAN+rVV10": [-0.29, 0.87, 2.5, 4.0, 5.1], "optB88-vdW": [-0.59, 0.61, 5.3, 6.3, 7.0], "RPBE": [-0.27, 1.0, 1.1, 2.9, 4.1], "bonds_at_the_saddle": "C–O 2.13 Å", "log10_prefactor": 11.7}], "C2H5*": [{"step": "C2H5* → C2H4* + H*", "values": "as above"}, {"step": "C2H5* → CH3CH* + H*", "rev-vdW-DF2": [0.83, 1.86, -5.5, -2.3, 0.0], "r²SCAN+rVV10": [1.1, 1.93, -6.2, -2.9, -0.5], "optB88-vdW": [0.76, 1.96, -6.5, -3.2, -0.8], "RPBE": [0.85, 2.0, -6.9, -3.4, -1.0], "bonds_at_the_saddle": "C–H 1.53 Å", "log10_prefactor": 14.1}, {"step": "C2H5* → CH2* + CH3*", "rev-vdW-DF2": [0.43, 2.32, -10.3, -6.1, -3.2], "r²SCAN+rVV10": [0.6, 2.43, -11.5, -7.1, -4.0], "optB88-vdW": [0.34, 2.29, -10.0, -5.8, -2.9], "RPBE": [0.4, 2.38, -11.0, -6.7, -3.6], "bonds_at_the_saddle": "C–C 2.31 Å", "log10_prefactor": 14.3}]}, "the_precursor_alone": {"about": "One dose and purge of the precursor on the clean face at 400 °C, in rev-vdW-DF2's simulation.", "gases_given_off_less_taken_up_per_nm2": {"CO(g)": 7.5, "Ru(CO)4(g)": -3.6, "Ru3(CO)12(g)": -0.033}, "left_on_each_nm2": {"Ru(CO)2*": 3.6, "Ru(CO)*": 0.071}, "one_of_its_routes": "Ru(CO)4(g) → Ru(CO)2* + 2 CO(g)", "steps": [{"step": "Ru(CO)4(g) → Ru(CO)4*", "values": "as above"}, {"step": "Ru(CO)4* → Ru(CO)3* + CO*", "values": "as above"}, {"step": "Ru(CO)3* → Ru(CO)2* + CO*", "values": "as above"}, {"step": "CO* → CO(g)", "times": "2", "values": "as above"}]}, "by_thermodynamics": {"about": "Each reactant's most favourable overall reaction by itself or with the film, whatever its rate, among the calculated solids and this network's gases, by rev-vdW-DF2's free energy at 300 °C.", "Ru3(CO)12": {"reaction": "8 RuAl(s) + Ru3(CO)12(g) → 4 Al2O3(s) + 11 Ru(s) + 12 C(s)", "electronic energy, and free energy at 200, 300 and 400 °C with each gas at 1 bar, in eV": {"rev-vdW-DF2": [-36.63, -32.82, -32.06, -31.27], "r²SCAN+rVV10": [-39.01, -35.2, -34.44, -33.65], "optB88-vdW": [-38.18, -34.37, -33.61, -32.82], "RPBE": [-25.85, -22.04, -21.27, -20.48]}, "agreement": "The functionals agree on the sign at 300 °C, where they differ by up to 13.17 eV, or 43% of its mean size."}, "Al(C2H5)3": {"reaction": "2 RuAl(s) + Al(C2H5)3(g) → Ru2Al3(s) + 9/4 C(s) + 15/4 CH4(g)", "electronic energy, and free energy at 200, 300 and 400 °C with each gas at 1 bar, in eV": {"rev-vdW-DF2": [-3.03, -4.48, -4.75, -5.01], "r²SCAN+rVV10": [-3.25, -4.7, -4.97, -5.23], "optB88-vdW": [-2.88, -4.33, -4.6, -4.86], "RPBE": [-2.92, -4.37, -4.64, -4.9]}, "agreement": "The functionals agree on the sign at 300 °C, where they differ by up to 0.37 eV, or 8% of its mean size."}}, "decomposition_in_the_gas": {"method": "Single points in Gaussian bases in our DFT code, on PBE0-D3(BJ) structures, for the single steps that a search with the learned potential OrbMol-v2 found likeliest. Saddles have transition-state theory's rates, and bonds that break without one a ceiling, from rejoining at every collision. The rates are for 10 Pa of the vapour in 100 Pa of N2, and are forward ones alone, so less is lost where the products rejoin. Surfaces, chains and routes of several steps aren't counted, and can be far faster. Against 5 measured rates of silanes' and aluminium alkyls' eliminations at high pressure, the rates were off by a mean factor of 18.1 in ωB97M-V, 19.8 in PBE0-D3(BJ) and 86.0 in r²SCAN-D4. As free-energy barriers, in ωB97M-V, 8 differences between them of over 0.2 eV (0.68 on average) were 29% off, and 100% had the right sign. So ωB97M-V missed our pass mark (tenfold, with differences under 50% off and 85% right in sign). No transition metal's rate was checked, nor the slowing at low pressure. These rates aren't in the simulation.", "Ru3(CO)12": {"fastest_at_400_°C": "Ru(CO)4 → Ru(CO)3 + CO", "log10 of a ceiling on the calculated channels' forward rate per second at 200, 300 and 400 °C": {"ωB97M-V": [-1.8, 1.8, 3.9], "PBE0-D3(BJ)": [0.5, 3.7, 4.4], "r²SCAN-D4": [1.1, 4.1, 5.3], "ωB97M(2)": [-1.0, 2.4, 4.8]}, "notes_on_the_results": {"doubts": ["The splitting of Ru3(CO)12 isn't counted as decomposition. In ωB97M-V, under 0.1% of the formula units in 10 Pa are single Ru(CO)4 at 100 °C, and 94.7% at 400 °C. The total lacks their reactions with each other, and the oligomers' own channels, but for a neutral ligand's loss."]}}, "Al(C2H5)3": {"fastest_at_400_°C": "Al(C2H5)3 → AlH(C2H5)2 + C2H4", "log10 of the calculated channels' forward rate per second at 200, 300 and 400 °C": {"ωB97M-V": [-1.5, 1.0, 2.8], "PBE0-D3(BJ)": [-0.8, 1.6, 3.3], "r²SCAN-D4": [0.5, 2.6, 4.2], "ωB97M(2)": [-2.0, 0.6, 2.4], "CCSD(T)": [-1.8, 0.8, 2.6]}}}}, "simulated_growth": {"about": "Simulated every 25 °C. Growth is the metal's atoms a nm² in the last cycle, and counts from 0.15. It's unlimited, as in chemical vapour deposition, if it's over 30 or if a dose of the precursor by itself still deposits over a quarter as much after 200 to 1,900 s of it, on the shared steps, which lack any traps or routes that this cycle's add. That deposit may then still be changing, by tenfold or more. What one reactant deposits otherwise is named at about that share, and etching is a net loss of the metal. Such rates assume an endless supply of gas. Self-limited growth needn't be saturated, since the cycle may clear the residues that stop a reactant by itself. A window is where growth is self-limited, the metal's share of the deposit is within 9 at.% of the film's, the precursor doesn't go on depositing with its residues, and no foreign solid is named. One is named only if it's favoured at the end of every dose (in unlimited growth, of the precursor's), among the elements and the incomplete set of compounds, nearly all binary, that were calculated. The face also has to hold over one atom a nm² of each of its foreign elements, even if only in whole ligands, so a solid may be favoured within a window too. Of several, the one that gains most for each of its atoms is named, though another may be more stable. All four functionals put every checked deposition from a halide, a carbonyl or RuO4 too far uphill, by about half of its enthalpy's mean size, so a lack of growth, or etching, may be false even where they agree.", "doubt": "Any metal from the precursor by itself grows at this compound face's rates, though it would soon cover the face, so such growth may be false. The precursor's carbon has no sink in the model's main runs, so any that stays shuts the face, and limits the growth by assumption. A lack of deposition by the precursor alone, or a window's upper end, is therefore no sign that it's stable. In the other limit, if its carbon can also become graphite with no barrier, which may be too easy, the precursor alone first goes on depositing at 425 °C in rev-vdW-DF2. Only bare C atoms and chains become graphite, so any other fragments can jam the face, and delay that by over 100 K.", "rev-vdW-DF2": {"outcomes": {"50 to 100 °C": "no growth of RuAl, with solid C favoured", "125 to 225 °C": "no growth of RuAl, with solid C favoured; the co-reactant by itself, from the clean face, goes on depositing its own metal", "250 to 350 °C": "no growth of RuAl, with solid Al2O3 favoured; the co-reactant by itself, from the clean face, goes on depositing its own metal", "375 °C": "the cycles deposit an excess of the co-reactant's metal, with solid Al2O3 favoured; the co-reactant by itself, from the clean face, goes on depositing its own metal", "400 °C": "unlimited growth, off the film's composition, with solid C favoured; the co-reactant by itself, from the clean face, goes on depositing its own metal", "425 to 550 °C": "unlimited growth, off the film's composition, with solid Al2O3 favoured; the co-reactant by itself, from the clean face, goes on depositing its own metal", "575 to 650 °C": "unlimited growth, off the film's composition, with solid C favoured; the co-reactant by itself, from the clean face, goes on depositing its own metal"}, "°C": [100, 150, 200, 250, 300, 350, 400], "Ru in a cycle": [0, 0, 0, 0, 0, 0.0088, 0.17], "Al in a cycle": [0, 0, 0, 0, 0, 0, 12000], "Ru from the precursor alone, with no sink for its carbon": [0, 0, 0, 0, 0, 0, 0.056], "Ru from the precursor alone, if its residues can form solids, and its carbon graphite, with no barrier": [0, 0, 0, 0, 0, 0, 0.056], "atoms from Al(C2H5)3 alone, in one dose after a long exposure of the clean face": [0.11, 6.7, 140, 2000, 17000, 110000, 520000], "still_changing_in_the_last_cycle": "375 °C", "C left in broken ligands by its first dose": [0.0063, 0.012, 0.0069, 0, 0, 0, 0], "at_350_°C_where_the_cycles_give_no_growth": {"left_on_each_nm2": {"Al*": 8.3, "Ru(CO)2*": 3.1, "Ru(CO)*": 0.87}, "most_limiting_step": "None was confirmed. Making Ru(CO)* → Ru* + CO* ten times faster both ways raises the growth a few cycles later from 0.0091 to 0.048, the most of 14 tried that pile up no residue, but that gain fades. Over the last 20 of 200 more cycles the mean growth is 0.015 with that haste, and 0.012 without. No other step was followed so long."}}, "r²SCAN+rVV10": {"outcomes": {"50 to 125 °C": "no growth of RuAl, with solid C favoured", "150 to 300 °C": "no growth of RuAl, with solid C favoured; the co-reactant by itself, from the clean face, goes on depositing its own metal", "325 to 425 °C": "no growth of RuAl, with solid Al2O3 favoured; the co-reactant by itself, from the clean face, goes on depositing its own metal", "450 °C": "the cycles deposit an excess of the co-reactant's metal, with solid Al2O3 favoured; the co-reactant by itself, from the clean face, goes on depositing its own metal", "475 to 550 °C": "unlimited growth, off the film's composition, with solid C favoured; the co-reactant by itself, from the clean face, goes on depositing its own metal", "575 to 625 °C": "unlimited growth, off the film's composition, with solid Al2O3 favoured; the co-reactant by itself, from the clean face, goes on depositing its own metal", "650 °C": "unlimited growth, off the film's composition, with solid C favoured; the co-reactant by itself, from the clean face, goes on depositing its own metal"}, "°C": [100, 150, 200, 250, 300, 350, 400], "Ru in a cycle": [0, 0, 0, 0, 0, 0, 0.0051], "Al in a cycle": [0, 0, 0, 0, 0, 0, 0], "Ru from the precursor alone, with no sink for its carbon": [0, 0, 0, 0, 0, 0, 0], "Ru from the precursor alone, if its residues can form solids, and its carbon graphite, with no barrier": [0, 0, 0, 0, 0, 0, 0], "atoms from Al(C2H5)3 alone, in one dose after a long exposure of the clean face": [0, 0.42, 12, 190, 2000, 15000, 86000], "C left in broken ligands by its first dose": [0, 0, 0, 0, 0, 0, 0], "at_400_°C_where_the_cycles_give_no_growth": {"left_on_each_nm2": {"Al*": 6.6, "Ru(CO)2*": 3.6, "Ru(CO)*": 0.16}, "most_limiting_step": "Ru(CO)2* → Ru(CO)* + CO*, in the dose and purge of Al(C2H5)3. Its barrier on the bare face is 2.22 eV. Made ten times faster both ways, it raises the growth a few cycles later from 0.0052 to 0.015, the most of 13 tried that pile up no residue. Over the last 20 of 200 more cycles the mean growth is 0.041 with that haste, and 0.0053 without."}}, "optB88-vdW": {"outcomes": {"50 to 100 °C": "no growth of RuAl, with solid C favoured", "125 to 200 °C": "no growth of RuAl, with solid C favoured; the co-reactant by itself, from the clean face, goes on depositing its own metal", "225 to 350 °C": "no growth of RuAl, with solid Al2O3 favoured; the co-reactant by itself, from the clean face, goes on depositing its own metal", "375 °C": "the cycles deposit an excess of the co-reactant's metal, with solid Al2O3 favoured; the co-reactant by itself, from the clean face, goes on depositing its own metal", "400 to 550 °C": "unlimited growth, off the film's composition, with solid Al2O3 favoured; the co-reactant by itself, from the clean face, goes on depositing its own metal", "575 to 650 °C": "unlimited growth, off the film's composition, with solid C favoured; the co-reactant by itself, from the clean face, goes on depositing its own metal"}, "°C": [100, 150, 200, 250, 300, 350, 400], "Ru in a cycle": [0, 0, 0, 0, 0, 0.011, 0.21], "Al in a cycle": [0, 0, 0, 0, 0, 0, 14000], "Ru from the precursor alone, with no sink for its carbon": [0, 0, 0, 0, 0, 0, 0.068], "Ru from the precursor alone, if its residues can form solids, and its carbon graphite, with no barrier": [0, 0, 0, 0, 0, 0, 0.068], "atoms from Al(C2H5)3 alone, in one dose after a long exposure of the clean face": [0.016, 2.9, 68, 1000, 9800, 66000, 350000], "C left in broken ligands by its first dose": [0.053, 0.11, 0.054, 0.024, 0.015, 0.0075, 0.006], "at_350_°C_where_the_cycles_give_no_growth": {"left_on_each_nm2": {"Al*": 9.1, "Ru(CO)2*": 2.9, "Ru(CO)*": 1.1}, "most_limiting_step": "None was confirmed. Making Ru(CO)* → Ru* + CO* ten times faster both ways raises the growth a few cycles later from 0.012 to 0.062, the most of 13 tried that pile up no residue, but that gain fades. Over the last 20 of 200 more cycles the mean growth is 0.02 with that haste, and 0.015 without. No other step was followed so long."}}, "RPBE": {"outcomes": {"50 to 475 °C": "no growth of RuAl, with solid C favoured", "500 to 650 °C": "unlimited growth, off the film's composition, with solid C favoured"}, "°C": [100, 150, 200, 250, 300, 350, 400], "Ru in a cycle": [0, 0, 0, 0, 0, 0, 0], "Al in a cycle": [0, 0, 0, 0, 0, 0, 0], "Ru from the precursor alone, with no sink for its carbon": [0, 0, 0, 0, 0, 0, 0], "Ru from the precursor alone, if its residues can form solids, and its carbon graphite, with no barrier": [0, 0, 0, 0, 0, 0, 0], "C left in broken ligands by its first dose": [0, 0, 0, 0, 0, 0, 0], "at_400_°C_where_the_cycles_give_no_growth": {"left_on_each_nm2": {"Ru(CO)2*": 3.3, "Ru(CO)*": 0.51}, "most_limiting_step": "Ru(CO)* → Ru* + CO*, in the dose and purge of Al(C2H5)3. Its barrier on the bare face is 2.17 eV. Made ten times faster both ways, it raises the growth a few cycles later from 0.00071 to 0.0067, the most of 5 tried that pile up no residue. Over the last 20 of 200 more cycles the mean growth is 0.0055 with that haste, and 0.0017 without. It makes a bare adatom, which real growth may not need."}}, "rev-vdW-DF2, if every adsorbate crowds every other": {"50 to 100 °C": "no growth of RuAl, with solid C favoured", "125 to 225 °C": "no growth of RuAl, with solid C favoured; the co-reactant by itself, from the clean face, goes on depositing its own metal", "250 to 375 °C": "no growth of RuAl, with solid Al2O3 favoured; the co-reactant by itself, from the clean face, goes on depositing its own metal", "400 to 550 °C": "unlimited growth, off the film's composition, with solid Al2O3 favoured; the co-reactant by itself, from the clean face, goes on depositing its own metal", "575 to 650 °C": "unlimited growth, off the film's composition, with solid C favoured; the co-reactant by itself, from the clean face, goes on depositing its own metal"}}, "one_simulated_cycle": {"about": "Cycle 70 of rev-vdW-DF2's simulation at 400 °C, on each nm². Only the largest amounts are given.", "doses": [{"dose": "Ru3(CO)12", "gases_given_off_less_taken_up": {"CO(g)": 0.46, "Ru(CO)4(g)": -0.17}, "left_after_its_purge": {"Al*": 8.5, "Ru(CO)2*": 2.8, "Ru(CO)*": 1.3}, "change_in_solids": {"Al(s)": -0.22, "RuAl6(s)": 0.037}}, {"dose": "Al(C2H5)3", "gases_given_off_less_taken_up": {"C2H4(g)": 36000, "H2(g)": 18000, "Al(C2H5)3(g)": -12000, "C2H6(g)": 240, "CO(g)": 0.23, "C2H2(g)": 0.033}, "left_after_its_purge": {"Al*": 8.6, "Ru(CO)2*": 2.7, "Ru(CO)*": 1.3}, "change_in_solids": {"Al(s)": 12000, "RuAl6(s)": 0.063}}]}, "simulated_window_up_to_400_°C": {"rev-vdW-DF2": "none", "r²SCAN+rVV10": "none", "optB88-vdW": "none", "RPBE": "none", "agreement": "No functional has one.", "rev-vdW-DF2, if every adsorbate crowds every other": "none"}}